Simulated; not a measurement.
{"formula": "W3FeB3", "space_group": "Cmcm", "property": "relaxed structure and formation energy", "method": {"name": "r²SCAN", "program": "our DFT code", "known_error": "On magnetic metals in our tests, it missed measured formation enthalpies by 0.08 eV per atom and volumes by 2% on average. Its competing phases and elements may have used any of our builds. Put on one zero, their energies agreed within 0.13 meV per atom in nine of ten, but about one magnetic run in fifty ended in another state."}, "notes": ["A learned potential took the relaxation's first steps, and DFT finished it. No distortion of lower symmetry was looked for, except any that an order of spins or orbitals brings, so the crystal may be unstable against one.", "The values with spin–orbit coupling rest on a further run, with no atom moved and the spins started along c. All the others leave it out. In our tests on six compounds, our DFT code and VASP differed by 0.01 eV per atom on average in the coupling's effect on the formation energy.", "The hull is built from a list of measured and predicted phases of these elements, in the same method. Most of those were relaxed by a learned potential and then loosely by DFT, which in a few left the potential's cell as it was.", "In our tests the cohesive energies of 22 transition metals missed by 0.4 eV per atom on average, and a compound carries its elements' errors in proportion.", "The states at the Fermi level are averaged over about 0.1 eV.", "A label such as W1 counts that element's sites, in the structure's order.", "The formation energy is relative to bcc W, ferromagnetic bcc Fe and α-rhombohedral B.", "Our list of phases has no other structure of this formula, so none was compared.", "r²SCAN puts the magnetic metals Cr, Fe and Co too low in energy beside many of their compounds, so one that has been made can seem unstable, most of all where that element is among its competing phases. In our tests, the formation energies of CoSb, Co₂P, Zr₂Co, HfCo₂, FeGe, FeSi and Cr₃Si lay about 0.1 to 0.2 eV per atom above measured ones, but those of Pt's alloys with Cr or Fe (CrPt₃, FePt, FePt₃ and Fe₃Pt) lay about as far below.", "r²SCAN can give a metal moments that are too large, or that the real one lacks, and can choose the wrong order."], "values": {"formation_energy_eV_per_atom": -0.374, "energy_above_hull_meV_per_atom": 5, "cohesive_energy_eV_per_atom": 7.11, "band_gap_eV": 0.0, "states_at_fermi_level_per_eV_per_atom": 0.37, "unenhanced_sommerfeld_coefficient_mJ_per_K2_per_mol_of_atoms": 0.86, "density_g_per_cm3": 14.69, "volume_Å3_per_atom": 10.33, "magnetic_order": "ferromagnetic", "kind_of_order_is_decided_in_this_method": true, "net_moment_μB_per_formula_unit": 1.57, "formation_energy_with_spin_orbit_eV_per_atom": -0.358, "band_gap_with_spin_orbit_eV": 0.0, "states_at_fermi_level_with_spin_orbit_per_eV_per_atom": 0.35, "dimensions_of_bonding": 3, "is_polar": false, "nearest_neighbours_Å": {"B–B": 1.87, "Fe–B": 2.09, "W–B": 2.31}, "neighbours": {"W1": "7 B (4 at 2.34, 2 at 2.36 and 1 at 2.48 Å), 2 Fe at 2.72 Å and 8 W (4 at 2.85, 2 at 2.89 and 2 at 3.13 Å)", "W2": "6 B (4 at 2.31, 1 at 2.53 and 1 at 2.54 Å), 3 Fe (2 at 2.64 and 1 at 2.74 Å) and 8 W at 2.85 to 3.13 Å", "Fe": "4 B at 2.09 Å and 8 W (4 at 2.64, 2 at 2.72 and 2 at 2.74 Å)", "B1": "2 B at 1.87 Å (114° apart) and 7 W (4 at 2.31, 2 at 2.36 and 1 at 2.48 Å)", "B2": "1 B at 1.87 Å, 2 Fe at 2.09 Å and 6 W at 2.31 to 2.54 Å"}, "shortest_distances_of_other_pairs_Å": {"Fe–Fe": 3.13}, "lowest_mixture_of_other_formulas": [{"formula": "W2FeB2", "space_group": "P4/mbm", "share_of_atoms": 0.714, "formation_energy_eV_per_atom": -0.378, "structure_is_from": "the Materials Project"}, {"formula": "WB", "space_group": "I4_1/amd", "share_of_atoms": 0.286, "formation_energy_eV_per_atom": -0.379, "structure_is_from": "the Materials Project"}], "energy_above_that_mixture_meV_per_atom": 5}, "structure": {"cell": {"a": 3.135, "b": 8.494, "c": 10.868}, "sites": [["W", "4c", 0, 0.0036, 0.25], ["W", "8f", 0, 0.2915, 0.1075], ["Fe", "4a", 0, 0, 0], ["B", "4c", 0, 0.7114, 0.25], ["B", "8f", 0, 0.4089, 0.6059]], "relaxed_in": "r²SCAN", "before_relaxation": {"source": "a guess, made by putting other elements into another crystal's structure, and relaxing or resizing it with learned potentials", "space_group": "Cmcm", "cell": {"a": 3.162, "b": 8.434, "c": 10.76}, "sites": [["W", "4c", 0, 0.0024, 0.25], ["W", "8f", 0, 0.2899, 0.1055], ["Fe", "4a", 0, 0, 0], ["B", "4c", 0, 0.7092, 0.25], ["B", "8f", 0, 0.4138, 0.6026]]}}, "notes_on_the_results": {"notes": ["The relaxed crystal is itself among the listed phases, one built by analogy with a form of W₃NiB₃."]}, "run_times": {"relaxation_and_ground_state": ["The learned potential PET-OMat, first guess at the structure, which DFT may not use (14 atoms): 12 s on 4 vCPUs (AMD EPYC).", "Our DFT code, r²SCAN single point, 2 runs (14 atoms): 13 s (324 k-points, light settings) and 15 s (80 k-points, spin-polarised) on 4 vCPUs (AMD EPYC).", "Our DFT code, r²SCAN single point, 22 runs (spin-polarised): from 8 s (14 atoms, 324 k-points, light settings) to 88 s (28 atoms, 384 k-points) on 16 vCPUs (AMD EPYC), summing to 8.8 min.", "Our DFT code, r²SCAN relaxation, 6 runs: from 12 s (14 atoms, 288 k-points, 7 steps) to 1.9 min (28 atoms, 140 k-points, spin-polarised, 6 steps) on 16 vCPUs (AMD EPYC), summing to 5.2 min.", "Our DFT code, r²SCAN single point with band energies (14 atoms, 768 k-points, bands at 269 k-points, spin-polarised): 29 s on 16 vCPUs (AMD EPYC).", "Our DFT code, r²SCAN single point with density of states (14 atoms, 180 k-points, 1,440-point k-mesh for the density of states, spin-polarised): 23 s on 16 vCPUs (AMD EPYC).", "Our DFT code, r²SCAN+SOC single point with density of states (14 atoms, 180 k-points, 1,440-point k-mesh for the density of states): 62 s on 16 vCPUs (AMD EPYC).", "Together these used 4.3 vCPU-hours."]}}